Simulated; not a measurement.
{"material": "Bi(0001) on NbB(010) (CrB structure)", "family": "metal films on borides", "design": {"metal": "Bi(0001)", "substrate": "NbB(010)"}, "interface": "Bi(0001) on NbB(010) (CrB structure)", "metal_structure": "α-arsenic", "model": "A clean film on a clean face, at 0 K. It is strained to a common cell with at least six of its atoms to a layer, and never to a smaller one or a multiple of that, even where the two lattices match, so it usually meets the face at many different sites. The work of adhesion is the work to part them, or twice the metal's surface energy if that is less. The contact angle follows from it by the Young–Dupré equation.", "method": "r²SCAN+rVV10 with PAW at 450 eV, in the DFT code. The learned potential PET-MAD searched for the face's reconstruction and the film's placing, and DFT relaxed the lowest that it found, with the ceramic's lower half held and the film's outer layers rigid. There is no dipole correction. Each material's crystal and surface energy, and an insulator's band edges, were calculated once beforehand, and aren't among this design's timed runs.", "check_against_measurements": {"summary": "The work of adhesion was compared with published wetting, mostly read at second hand (Samsonov 1973, Passerone 2006 and 2007, and others). Nearly all is of liquid drops, whose works were divided by 0.78, the median ratio of the liquids' measured tensions to the calculated surface energies. On 18 pairs, changes were 1.21 J/m² off, against 1.36 for predicting none. All 18 were calculated to wet fully, though 13 were measured at over 90°, perhaps on oxidised faces. Each value is then twice the metal's surface energy, whatever the substrate. With one disputed pair, Cu on TiB₂, the method is no better than predicting no change. The height is unchecked. Those pairs are all on TiB₂, ZrB₂ and HfB₂, so the other borides are unchecked, as are films of Sb, Bi and compounds.", "properties": {"work of adhesion": {"bar": "missed, with an error in a change of 1.21 J/m² where at most 0.45 was allowed, and 55% of signs right where 80% were needed", "least_change_taken_as_resolved": "1.3 J/m²"}}}, "warnings": ["There is no spin–orbit coupling, which weakens the bonds of metallic bismuth, and lowers the conduction edge of a compound of lead or bismuth."], "caution": "Some of these results are doubtful; see the notes after them.", "work_of_adhesion_J_per_m2": 0.62, "work_to_part_J_per_m2": 1.76, "work_to_part_before_sides_relax_J_per_m2": 2.25, "work_to_part_by_PET_MAD_J_per_m2": 1.33, "given_back_as_sides_relax_J_per_m2": {"film": 0.44, "ceramic": 0.05}, "contact_angle_degrees": 0, "metal_surface_energy_J_per_m2": 0.31, "ceramic_surface_energy_mean_of_both_faces_J_per_m2": 3.72, "first_layer_above_highest_ceramic_atom_angstrom": 2.28, "first_layer_to_nearest_ceramic_atom": {"Bi–Nb": {"least_angstrom": 2.86, "mean_angstrom": 2.94, "film_atoms": 7, "film_atoms_near_the_least": 7, "near_means_within_angstrom": 0.35}, "Bi–B": {"least_angstrom": 2.8, "mean_angstrom": 3.35, "film_atoms": 7, "film_atoms_near_the_least": 3, "near_means_within_angstrom": 0.35}}, "in_the_top_angstrom_of_a_cell_of_the_bare_face": "1 Nb and 1 B", "area_angstrom2": 125.0, "film_principal_strains": [0.0269, -0.0175], "angle_as_laid_between_film_shortest_in_plane_bond_and_face_shortest_repeat_degrees": 11.8, "k_mesh": [6, 1, 1], "crystals": ["NbB is indexed in Cmcm, with a = 3.293 Å, b = 8.729 Å, c = 3.163 Å, as DFT relaxed it. It started from the Crystallography Open Database's entry 1511254, which PET-MAD relaxed first.", "Bi is indexed in R-3m, with a = 4.521 Å, c = 12.034 Å, as DFT relaxed it. It started from the Crystallography Open Database's entry 9009658, which PET-MAD relaxed first."], "structure_relaxed_by_PET_MAD": {"cell_angstrom": [[-3.293, 3.163, 0.0], [-19.758, -18.978, 0.0], [0.0, 0.0, 30.209]], "elements": ["Nb", "Nb", "Nb", "Nb", "Nb", "Nb", "Nb", "Nb", "Nb", "Nb", "Nb", "Nb", "B", "B", "B", "B", "B", "B", "B", "B", "B", "B", "B", "B", "B", "B", "B", "B", "B", "B", "B", "B", "B", "B", "B", "B", "Nb", "Nb", "Nb", "Nb", "Nb", "Nb", "Nb", "Nb", "Nb", "Nb", "Nb", "Nb", "Nb", "Nb", "Nb", "Nb", "Nb", "Nb", "Nb", "Nb", "Nb", "Nb", "Nb", "Nb", "B", "B", "B", "B", "B", "B", "B", "B", "B", "B", "B", "B", "B", "B", "B", "B", "B", "B", "B", "B", "B", "B", "B", "B", "Nb", "Nb", "Nb", "Nb", "Nb", "Nb", "Nb", "Nb", "Nb", "Nb", "Nb", "Nb", "Bi", "Bi", "Bi", "Bi", "Bi", "Bi", "Bi", "Bi", "Bi", "Bi", "Bi", "Bi", "Bi", "Bi", "Bi", "Bi", "Bi", "Bi", "Bi", "Bi", "Bi", "Bi", "Bi", "Bi", "Bi", "Bi", "Bi", "Bi", "Bi", "Bi", "Bi", "Bi", "Bi", "Bi", "Bi", "Bi", "Bi", "Bi", "Bi", "Bi", "Bi", "Bi"], "positions_angstrom": [[-16.465, -13.444, 5.5], [-19.758, -13.444, 5.5], [-13.172, -10.28, 5.5], [-16.465, -10.28, 5.5], [-9.879, -7.118, 5.5], [-13.172, -7.118, 5.5], [-6.586, -3.955, 5.5], [-9.879, -3.955, 5.5], [-3.293, -0.792, 5.5], [-6.586, -0.792, 5.5], [-19.758, -16.606, 5.5], [-3.293, 2.371, 5.5], [-18.112, -15.024, 6.255], [-21.405, -15.024, 6.255], [-14.819, -11.861, 6.255], [-18.112, -11.861, 6.255], [-11.526, -8.698, 6.255], [-14.819, -8.698, 6.255], [-8.233, -5.536, 6.255], [-11.526, -5.536, 6.255], [-4.94, -2.373, 6.255], [-8.233, -2.373, 6.255], [-1.647, 0.79, 6.255], [-4.94, 0.79, 6.255], [-18.112, -13.443, 7.205], [-18.112, -16.606, 7.205], [-14.818, -10.28, 7.205], [-14.818, -13.443, 7.205], [-11.526, -7.117, 7.205], [-11.526, -10.28, 7.205], [-8.232, -3.954, 7.205], [-8.232, -7.117, 7.205], [-4.939, -0.791, 7.205], [-4.939, -3.954, 7.205], [-21.405, -16.606, 7.205], [-1.646, -0.791, 7.205], [-16.465, -15.024, 7.985], [-19.758, -15.024, 7.985], [-13.172, -11.861, 7.985], [-16.465, -11.861, 7.985], [-9.879, -8.698, 7.985], [-13.172, -8.698, 7.985], [-6.586, -5.535, 7.985], [-9.879, -5.535, 7.985], [-3.293, -2.372, 7.985], [-6.586, -2.372, 7.985], [-19.758, -18.187, 7.985], [-3.293, 0.791, 7.985], [-18.11, -13.452, 9.833], [-18.106, -16.61, 9.841], [-14.813, -10.273, 9.825], [-14.819, -13.444, 9.825], [-11.532, -7.113, 9.84], [-11.527, -10.272, 9.836], [-8.227, -3.956, 9.833], [-8.233, -7.117, 9.835], [-4.944, -0.788, 9.842], [-4.932, -3.952, 9.839], [-21.405, -16.604, 9.83], [-1.656, -0.788, 9.839], [-16.462, -15.034, 10.602], [-19.754, -15.031, 10.616], [-13.168, -11.858, 10.585], [-16.462, -11.861, 10.585], [-9.891, -8.695, 10.615], [-13.173, -8.689, 10.614], [-6.58, -5.537, 10.592], [-9.874, -5.535, 10.597], [-3.29, -2.368, 10.626], [-6.582, -2.373, 10.607], [-19.758, -18.186, 10.594], [-3.31, 0.794, 10.607], [-16.462, -13.454, 11.51], [-19.741, -13.458, 11.567], [-13.172, -10.271, 11.517], [-16.46, -10.28, 11.562], [-9.873, -7.115, 11.578], [-13.193, -7.11, 11.585], [-6.57, -3.961, 11.568], [-9.88, -3.963, 11.571], [-3.306, -0.784, 11.595], [-6.585, -0.793, 11.543], [-19.76, -16.612, 11.575], [-3.3, 2.383, 11.572], [-18.082, -15.054, 12.379], [-21.417, -15.043, 12.373], [-14.81, -11.862, 12.33], [-18.096, -11.866, 12.343], [-11.547, -8.669, 12.391], [-14.834, -8.706, 12.363], [-8.215, -5.528, 12.348], [-11.518, -5.546, 12.334], [-4.94, -2.375, 12.362], [-8.229, -2.418, 12.342], [-1.651, 0.81, 12.316], [-4.946, 0.816, 12.397], [-26.382, -19.764, 14.396], [-22.009, -18.177, 15.127], [-20.89, -13.697, 14.998], [-16.435, -13.383, 14.31], [-16.478, -7.148, 14.355], [-11.767, -6.257, 15.144], [-27.279, -23.99, 15.176], [-25.402, -22.134, 16.702], [-24.696, -17.7, 16.468], [-20.161, -16.29, 16.658], [-18.045, -11.786, 16.632], [-15.421, -10.356, 16.907], [-14.441, -5.744, 16.555], [-29.794, -23.348, 16.846], [-28.151, -21.258, 19.085], [-23.917, -19.903, 19.085], [-22.976, -15.384, 19.085], [-18.742, -14.029, 19.085], [-17.801, -9.51, 19.085], [-13.567, -8.155, 19.085], [-9.333, -6.799, 19.085], [-26.426, -19.3, 20.698], [-22.192, -17.945, 20.698], [-21.251, -13.426, 20.698], [-17.017, -12.071, 20.698], [-16.076, -7.552, 20.698], [-11.842, -6.197, 20.698], [-27.367, -23.819, 20.698], [-25.642, -21.861, 23.096], [-24.701, -17.342, 23.096], [-20.467, -15.987, 23.096], [-19.526, -11.468, 23.096], [-15.292, -10.113, 23.096], [-14.351, -5.594, 23.096], [-29.876, -23.216, 23.096], [-28.151, -21.258, 24.709], [-23.917, -19.903, 24.709], [-22.976, -15.384, 24.709], [-18.742, -14.029, 24.709], [-17.801, -9.51, 24.709], [-13.567, -8.155, 24.709], [-9.333, -6.799, 24.709]]}, "structure_relaxed_by_DFT": {"cell_angstrom": [[-3.293, 3.163, 0.0], [-19.758, -18.978, 0.0], [0.0, 0.0, 30.209]], "elements": ["Nb", "Nb", "Nb", "Nb", "Nb", "Nb", "Nb", "Nb", "Nb", "Nb", "Nb", "Nb", "B", "B", "B", "B", "B", "B", "B", "B", "B", "B", "B", "B", "B", "B", "B", "B", "B", "B", "B", "B", "B", "B", "B", "B", "Nb", "Nb", "Nb", "Nb", "Nb", "Nb", "Nb", "Nb", "Nb", "Nb", "Nb", "Nb", "Nb", "Nb", "Nb", "Nb", "Nb", "Nb", "Nb", "Nb", "Nb", "Nb", "Nb", "Nb", "B", "B", "B", "B", "B", "B", "B", "B", "B", "B", "B", "B", "B", "B", "B", "B", "B", "B", "B", "B", "B", "B", "B", "B", "Nb", "Nb", "Nb", "Nb", "Nb", "Nb", "Nb", "Nb", "Nb", "Nb", "Nb", "Nb", "Bi", "Bi", "Bi", "Bi", "Bi", "Bi", "Bi", "Bi", "Bi", "Bi", "Bi", "Bi", "Bi", "Bi", "Bi", "Bi", "Bi", "Bi", "Bi", "Bi", "Bi", "Bi", "Bi", "Bi", "Bi", "Bi", "Bi", "Bi", "Bi", "Bi", "Bi", "Bi", "Bi", "Bi", "Bi", "Bi", "Bi", "Bi", "Bi", "Bi", "Bi", "Bi"], "positions_angstrom": [[-16.465, -13.444, 5.5], [-19.758, -13.444, 5.5], [-13.172, -10.28, 5.5], [-16.465, -10.28, 5.5], [-9.879, -7.118, 5.5], [-13.172, -7.118, 5.5], [-6.586, -3.955, 5.5], [-9.879, -3.955, 5.5], [-3.293, -0.792, 5.5], [-6.586, -0.792, 5.5], [-19.758, -16.606, 5.5], [-3.293, 2.371, 5.5], [-18.112, -15.024, 6.255], [-21.405, -15.024, 6.255], [-14.819, -11.861, 6.255], [-18.112, -11.861, 6.255], [-11.526, -8.698, 6.255], [-14.819, -8.698, 6.255], [-8.233, -5.536, 6.255], [-11.526, -5.536, 6.255], [-4.94, -2.373, 6.255], [-8.233, -2.373, 6.255], [-1.647, 0.79, 6.255], [-4.94, 0.79, 6.255], [-18.112, -13.443, 7.205], [-18.112, -16.606, 7.205], [-14.818, -10.28, 7.205], [-14.818, -13.443, 7.205], [-11.526, -7.117, 7.205], [-11.526, -10.28, 7.205], [-8.232, -3.954, 7.205], [-8.232, -7.117, 7.205], [-4.939, -0.791, 7.205], [-4.939, -3.954, 7.205], [-21.405, -16.606, 7.205], [-1.646, -0.791, 7.205], [-16.465, -15.024, 7.985], [-19.758, -15.024, 7.985], [-13.172, -11.861, 7.985], [-16.465, -11.861, 7.985], [-9.879, -8.698, 7.985], [-13.172, -8.698, 7.985], [-6.586, -5.535, 7.985], [-9.879, -5.535, 7.985], [-3.293, -2.372, 7.985], [-6.586, -2.372, 7.985], [-19.758, -18.187, 7.985], [-3.293, 0.791, 7.985], [-18.12, -13.451, 9.855], [-18.109, -16.61, 9.883], [-14.814, -10.277, 9.858], [-14.813, -13.444, 9.848], [-11.532, -7.114, 9.88], [-11.514, -10.276, 9.869], [-8.232, -3.958, 9.859], [-8.236, -7.12, 9.856], [-4.941, -0.791, 9.879], [-4.945, -3.955, 9.868], [-21.406, -16.61, 9.865], [-1.66, -0.795, 9.882], [-16.463, -15.036, 10.622], [-19.76, -15.029, 10.664], [-13.164, -11.866, 10.616], [-16.468, -11.86, 10.603], [-9.889, -8.697, 10.651], [-13.161, -8.693, 10.644], [-6.586, -5.54, 10.62], [-9.875, -5.539, 10.611], [-3.293, -2.369, 10.659], [-6.598, -2.378, 10.635], [-19.751, -18.188, 10.618], [-3.316, 0.79, 10.655], [-16.462, -13.454, 11.498], [-19.736, -13.449, 11.588], [-13.168, -10.276, 11.523], [-16.463, -10.285, 11.581], [-9.869, -7.118, 11.58], [-13.188, -7.118, 11.6], [-6.582, -3.957, 11.569], [-9.885, -3.966, 11.561], [-3.31, -0.793, 11.613], [-6.595, -0.795, 11.546], [-19.758, -16.606, 11.595], [-3.308, 2.384, 11.579], [-18.066, -15.027, 12.413], [-21.426, -15.044, 12.403], [-14.822, -11.868, 12.344], [-18.095, -11.872, 12.369], [-11.544, -8.686, 12.438], [-14.82, -8.702, 12.383], [-8.22, -5.517, 12.354], [-11.515, -5.547, 12.335], [-4.96, -2.379, 12.382], [-8.253, -2.417, 12.379], [-1.654, 0.814, 12.323], [-4.956, 0.785, 12.462], [-26.419, -19.795, 14.348], [-22.037, -17.914, 15.106], [-20.707, -13.588, 14.938], [-16.405, -13.369, 14.309], [-16.513, -7.169, 14.338], [-11.775, -6.203, 15.114], [-27.144, -23.852, 15.065], [-25.317, -21.991, 16.658], [-24.802, -17.552, 16.242], [-19.981, -16.171, 16.564], [-17.835, -11.696, 16.52], [-15.318, -10.044, 16.716], [-14.468, -5.707, 16.476], [-29.716, -23.268, 16.71], [-28.118, -21.204, 18.909], [-23.884, -19.848, 18.909], [-22.943, -15.33, 18.909], [-18.71, -13.974, 18.909], [-17.769, -9.455, 18.909], [-13.535, -8.1, 18.909], [-9.301, -6.744, 18.909], [-26.393, -19.246, 20.522], [-22.159, -17.89, 20.522], [-21.218, -13.371, 20.522], [-16.984, -12.016, 20.522], [-16.044, -7.497, 20.522], [-11.81, -6.142, 20.522], [-27.334, -23.764, 20.522], [-25.609, -21.806, 22.92], [-24.668, -17.288, 22.92], [-20.434, -15.932, 22.92], [-19.494, -11.413, 22.92], [-15.26, -10.058, 22.92], [-14.319, -5.539, 22.92], [-29.843, -23.162, 22.92], [-28.118, -21.204, 24.533], [-23.884, -19.848, 24.533], [-22.943, -15.33, 24.533], [-18.71, -13.974, 24.533], [-17.769, -9.455, 24.533], [-13.535, -8.1, 24.533], [-9.301, -6.744, 24.533]]}, "work_of_adhesion_is_capped": "The calculated work to part is larger than the metal's own work of cohesion, so the work of adhesion is the latter. The work to part is the interface's, and a margin of under about 0.1 J/m² doesn't settle which would break first.", "notes_on_the_results": {"warnings": ["The first layer's atoms have moved sideways against one another by 0.6 Å in rms, so that layer has turned or rearranged under the rest of the film, and the results are for that structure. In PET-MAD this placing takes 1.33 J/m² to part, against a median of 1.70 for all 16.", "Relaxed from where they part, the two sides would give 1.83 J/m². The work to part is less, since a side lies lower when it's relaxed as it was first made."]}, "run_times": ["search of a film's placings with PET-MAD (138 atoms): 156 s on 16 vCPUs (AMD EPYC).", "r²SCAN+rVV10 relaxation of a slab, 5 runs (42 to 138 atoms): 56 to 926 s each on 16 vCPUs (AMD EPYC)."]}